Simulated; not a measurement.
{"material": "amorphous SiO₂/largely crystalline HfO₂ with an oxide layer of 75% Ac and 25% Sr", "family": "dipole layers between amorphous silica and largely crystalline hafnia", "design": {"dopant": "Ac", "codopant": "Sr", "share": 25}, "added_cations_1e14_per_cm2": {"Ac": 5.44, "Sr": 1.81}, "method": "Learned potentials made this structure. NEP89 quenched the two films, and PET-MAD relaxed them, and then, with every mass set to 25 u, melted the middle of the stack at 5000 K, held it at 3200 K for 4.5 ps, cooled it to 1400 K in 9 ps and then to 100 K, and relaxed it. r²SCAN at 500 eV (PAW, Γ point, dipole correction) then relaxed it for up to 12 steps, towards 0.12 eV/Å. Atoms tagged 0 stayed where the potentials put them, and those tagged 2 moved as one body. The undoped stacks' and crystalline oxides' values were calculated beforehand in the DFT code, with the same PAW files. A threshold shift is the vacuum step of a blank, which is the same stack with a layer of HfO₂, less this stack's.", "check_against_measurements": "This method missed its check: for six elements, differences between mean shifts were 0.32 V off, where 0.25 was allowed and predicting no change gives 0.44. That supports a large change's direction, and not its size. The other quantities are unchecked. No measured shift was compared for Ac. Measured with Sr alone, in other stacks: the most negative of five caps of unknown dose (Kirsch et al., Applied Physics Letters, 2008), whose shifts were 0.25 to 0.6 V in size (Sivasubramani et al., VLSI Symposium 2007).", "limits": "There is no silicon channel, gate metal or fixed charge, and the layer was put at the interface by hand. The potentials have no explicit long-range electrostatics. PET-MAD's energies favour large dipoles more than r²SCAN's do, so it probably exaggerates differences between layers. The slab's free faces can set its gap. The melt's height is fixed by an assumed volume for each oxide, which the added thickness mostly repeats.", "note": "This is one small glass. Its step scatters from glass to glass by 0.6 to 1.2 V, depending on the layer, so only the mean of many is a prediction. A state's shares are as the DFT code divides it among the atoms, and another division would give other shares.", "zero_of_the_shifts": "The blank only adds HfO₂ to HfO₂, which should shift nothing, yet its vacuum step lies 0.26 ± 0.05 V from that of the stack with no layer, for an unknown cause. So the zero of these shifts is unsure by about that much, and those from the blank were mostly more negative than the measured ones.", "threshold_shift_of_all_cells_V": {"mean": -0.721, "standard_error": 0.079, "cells": 128, "mean_from_the_stack_with_no_layer": -0.456}, "r2SCAN": {"vacuum_step_hafnia_less_silica_eV": -1.07, "slab_gap_eV": 3.958, "highest_filled_state_shares": {"O": 0.95, "Si": 0.0, "Hf": 0.05, "Ac": 0.0, "Sr": 0.0}, "lowest_empty_state_shares": {"O": 0.48, "Si": 0.02, "Hf": 0.43, "Ac": 0.04, "Sr": 0.02}, "threshold_shift_V": 0.102, "largest_force_left_eV_per_angstrom": 0.199, "dopants": {"Ac": {"effective_coordination_number": 5.49, "oxygen_bond_angstrom": 2.503, "share_of_its_oxygens_on_Si": 0.48, "share_of_its_oxygens_on_Hf": 0.61}, "Sr": {"effective_coordination_number": 5.98, "oxygen_bond_angstrom": 2.523, "share_of_its_oxygens_on_Si": 0.42, "share_of_its_oxygens_on_Hf": 0.75}}, "Si_O_Si_bridges": 41, "oxygens_on_one_Si": 14, "O_O_bonds": 0}, "structure_from_the_learned_potentials": {"cell_angstrom": [10.5, 10.5, 30.0], "elements": "O O O Si O O Si O O Si Si Si O O Si Si O Si O Si O Si Si Si O O Si O Si O O O Si Si O O Si O O Si O O Si O O O O O O O O O O Si O Si Si O O Si O O O O O O O O Si O O O O Hf Hf O O O O O O O O Hf Hf O O Hf O O O Hf O O O O Hf Hf O O O O Hf O Hf O O O Hf O Hf Hf O O O O O Hf Hf Hf O O O Hf Hf O O Hf O Hf O O O Hf O Hf O O O O Hf O Hf O Ac O O O O Ac Ac Ac O O Ac O Sr O Ac O O O Sr", "tags": "0110111100111100010000100000110111010111101111010000110011100111100010102121122122212112121111111122221112222122121112211221221112222211211222111111111111111111111", "positions_angstrom": [[9.99, 1.163, 5.544], [6.657, 0.906, 11.128], [4.126, 7.279, 10.925], [6.334, 0.602, 7.334], [0.878, 0.292, 9.656], [0.768, 3.866, 13.304], [6.123, 5.648, 13.718], [1.215, 10.189, 14.673], [8.33, 4.993, 8.037], [7.31, 4.896, 9.301], [10.464, 1.59, 9.38], [3.6, 7.7, 9.454], [8.193, 9.426, 10.767], [0.637, 2.776, 10.262], [10.016, 8.405, 7.925], [2.273, 7.023, 7.154], [2.165, 5.665, 6.256], [8.06, 3.987, 11.823], [5.89, 4.426, 8.621], [10.462, 2.546, 6.334], [2.137, 4.033, 8.326], [7.879, 7.685, 6.111], [3.36, 1.79, 11.543], [8.198, 4.75, 6.42], [9.816, 9.944, 7.424], [5.176, 10.099, 6.782], [4.969, 8.501, 7.004], [7.59, 0.715, 6.316], [5.271, 0.331, 11.632], [7.393, 6.251, 10.136], [8.616, 7.689, 7.549], [3.999, 0.566, 10.631], [0.505, 5.048, 12.267], [1.01, 9.299, 10.272], [2.608, 6.528, 8.68], [7.67, 3.652, 10.307], [9.007, 10.452, 6.099], [0.487, 6.572, 12.822], [3.202, 3.106, 10.627], [7.748, 0.272, 10.099], [2.995, 8.374, 13.221], [3.49, 7.952, 6.56], [7.502, 6.939, 15.932], [10.371, 8.333, 9.518], [8.994, 1.302, 9.964], [7.445, 8.592, 15.999], [8.546, 9.016, 5.347], [5.561, 4.572, 14.757], [6.987, 0.029, 8.699], [0.841, 7.789, 7.204], [8.214, 6.169, 5.577], [1.482, 3.083, 5.973], [6.844, 4.861, 12.504], [8.489, 9.596, 15.139], [6.249, 7.796, 6.266], [5.566, 3.624, 7.222], [1.879, 3.808, 9.933], [9.407, 4.924, 11.775], [0.611, 9.206, 11.827], [2.477, 4.132, 6.741], [10.492, 2.224, 7.916], [9.368, 8.73, 14.079], [7.621, 0.216, 14.395], [2.489, 8.852, 9.77], [8.304, 2.725, 12.777], [5.664, 2.043, 7.534], [4.088, 3.887, 6.593], [4.992, 8.235, 8.593], [4.302, 7.949, 12.395], [6.736, 4.058, 6.173], [1.44, 5.055, 10.893], [9.41, 3.754, 5.99], [3.809, 0.488, 22.639], [9.832, 0.234, 20.788], [2.397, 5.745, 23.124], [4.729, 1.576, 12.649], [2.94, 9.483, 21.022], [9.018, 2.247, 24.603], [9.02, 9.242, 24.604], [2.292, 5.518, 21.057], [1.282, 0.496, 22.838], [6.533, 3.997, 22.839], [0.96, 9.246, 24.65], [6.582, 6.156, 19.36], [10.313, 0.495, 24.231], [0.198, 8.995, 20.723], [0.492, 7.555, 18.632], [2.398, 9.245, 23.124], [2.47, 4.081, 18.608], [9.018, 5.747, 24.606], [8.017, 9.34, 21.014], [9.457, 3.646, 20.54], [2.998, 0.341, 18.743], [7.731, 2.484, 20.882], [4.739, 5.699, 19.953], [0.094, 2.064, 20.659], [7.241, 9.572, 19.265], [3.946, 0.608, 20.493], [9.061, 7.49, 22.646], [3.768, 9.243, 24.597], [9.061, 0.491, 22.647], [0.959, 2.246, 24.651], [1.002, 8.346, 13.787], [8.71, 6.192, 16.605], [9.538, 7.32, 20.376], [6.534, 0.498, 22.838], [3.808, 3.992, 22.64], [1.28, 3.995, 22.836], [5.061, 7.495, 24.225], [2.811, 2.22, 20.983], [7.649, 9.246, 23.131], [2.396, 2.246, 23.123], [6.066, 6.624, 16.685], [6.207, 2.246, 24.652], [5.549, 8.322, 18.913], [3.739, 9.55, 16.296], [8.955, 3.153, 18.633], [5.061, 0.494, 24.224], [10.313, 3.995, 24.23], [6.721, 2.499, 19.067], [3.325, 6.98, 17.545], [1.283, 7.495, 22.837], [6.534, 7.497, 22.84], [3.52, 4.088, 20.444], [5.061, 3.995, 24.225], [6.208, 5.745, 24.652], [8.894, 0.247, 18.972], [2.679, 2.162, 17.95], [7.734, 5.829, 20.916], [7.648, 2.246, 23.13], [3.766, 2.244, 24.594], [3.768, 5.747, 24.595], [0.961, 5.744, 24.65], [10.313, 7.494, 24.23], [7.145, 1.643, 17.309], [4.754, 8.146, 17.083], [3.81, 7.491, 22.639], [4.663, 2.692, 19.245], [8.08, 7.652, 19.006], [9.058, 3.994, 22.647], [7.648, 5.746, 23.132], [6.208, 9.248, 24.652], [9.299, 1.67, 17.261], [10.184, 5.464, 19.99], [1.243, 9.463, 17.039], [7.365, 6.527, 14.355], [9.407, 10.259, 16.328], [1.022, 7.497, 15.644], [6.597, 4.434, 18.443], [0.348, 5.738, 17.233], [2.793, 7.464, 19.975], [10.447, 1.645, 13.342], [9.178, 2.549, 15.515], [5.092, 6.8, 13.239], [6.917, 2.407, 14.783], [0.849, 1.597, 17.369], [4.489, 4.693, 16.967], [2.16, 1.432, 12.505], [8.661, 7.477, 11.685], [5.926, 0.484, 19.799], [5.254, 9.33, 12.275], [3.662, 2.385, 16.329], [3.435, 0.559, 14.531]]}, "structure_after_r2SCAN": {"cell_angstrom": [10.5, 10.5, 30.0], "elements": "O O O Si O O Si O O Si Si Si O O Si Si O Si O Si O Si Si Si O O Si O Si O O O Si Si O O Si O O Si O O Si O O O O O O O O O O Si O Si Si O O Si O O O O O O O O Si O O O O Hf Hf O O O O O O O O Hf Hf O O Hf O O O Hf O O O O Hf Hf O O O O Hf O Hf O O O Hf O Hf Hf O O O O O Hf Hf Hf O O O Hf Hf O O Hf O Hf O O O Hf O Hf O O O O Hf O Hf O Ac O O O O Ac Ac Ac O O Ac O Sr O Ac O O O Sr", "tags": "0110111100111100010000100000110111010111101111010000110011100111100010102121122122212112121111111122221112222122121112211221221112222211211222111111111111111111111", "positions_angstrom": [[9.99, 1.163, 5.544], [6.87, 0.784, 11.169], [4.223, 7.126, 10.876], [6.334, 0.602, 7.334], [1.014, 0.246, 9.54], [0.962, 3.816, 13.206], [6.315, 5.489, 13.616], [1.398, 10.108, 14.585], [8.33, 4.993, 8.037], [7.31, 4.896, 9.301], [10.565, 1.533, 9.348], [3.642, 7.645, 9.458], [8.261, 9.247, 10.563], [0.753, 2.691, 10.259], [10.016, 8.405, 7.925], [2.273, 7.023, 7.154], [2.165, 5.665, 6.256], [8.267, 3.85, 11.668], [5.89, 4.426, 8.621], [10.462, 2.546, 6.334], [2.137, 4.033, 8.326], [7.879, 7.685, 6.111], [3.548, 1.726, 11.415], [8.198, 4.75, 6.42], [9.816, 9.944, 7.424], [5.176, 10.099, 6.782], [4.969, 8.501, 7.004], [7.59, 0.715, 6.316], [5.423, 0.249, 11.514], [7.352, 6.183, 10.216], [8.616, 7.689, 7.549], [4.242, 0.579, 10.44], [0.634, 5.0, 12.211], [1.091, 9.28, 10.244], [2.608, 6.528, 8.68], [7.784, 3.59, 10.167], [9.007, 10.452, 6.099], [0.594, 6.532, 12.739], [3.327, 3.076, 10.563], [7.866, 0.16, 10.041], [3.182, 8.184, 13.194], [3.49, 7.952, 6.56], [7.896, 6.645, 15.868], [10.462, 8.312, 9.492], [9.115, 1.176, 9.916], [7.52, 8.289, 15.843], [8.546, 9.016, 5.347], [5.572, 4.489, 14.595], [6.987, 0.029, 8.699], [0.841, 7.789, 7.204], [8.214, 6.169, 5.577], [1.482, 3.083, 5.973], [7.004, 4.548, 12.482], [8.502, 9.42, 15.019], [6.249, 7.796, 6.266], [5.566, 3.624, 7.222], [1.968, 3.758, 9.923], [9.541, 4.873, 11.678], [0.699, 9.241, 11.797], [2.477, 4.132, 6.741], [10.492, 2.224, 7.916], [9.477, 8.623, 13.988], [7.508, -0.052, 14.301], [2.592, 8.816, 9.848], [8.585, 2.522, 12.475], [5.664, 2.043, 7.534], [4.088, 3.887, 6.593], [4.992, 8.235, 8.593], [4.471, 7.824, 12.318], [6.736, 4.058, 6.173], [1.554, 5.025, 10.834], [9.41, 3.754, 5.99], [4.081, 0.48, 22.339], [9.712, 0.494, 20.378], [2.668, 5.736, 22.824], [4.896, 1.504, 12.533], [3.082, 9.445, 20.747], [9.289, 2.238, 24.304], [9.291, 9.234, 24.305], [2.607, 5.54, 20.752], [1.553, 0.487, 22.539], [6.804, 3.988, 22.539], [1.232, 9.237, 24.351], [6.917, 5.984, 19.052], [10.585, 0.486, 23.931], [0.116, 9.298, 20.096], [1.028, 7.461, 18.575], [2.67, 9.236, 22.824], [2.727, 4.017, 18.363], [9.29, 5.738, 24.306], [8.026, 9.37, 20.746], [9.573, 3.737, 20.167], [3.034, 0.311, 18.496], [8.031, 2.242, 20.637], [5.114, 5.562, 19.764], [0.254, 2.162, 20.337], [7.328, 9.378, 18.986], [4.055, 0.589, 20.193], [9.333, 7.481, 22.346], [4.039, 9.234, 24.297], [9.333, 0.482, 22.348], [1.231, 2.237, 24.352], [1.167, 8.273, 13.732], [9.271, 6.15, 16.411], [9.939, 7.329, 20.026], [6.805, 0.489, 22.538], [4.08, 3.984, 22.341], [1.552, 3.986, 22.536], [5.333, 7.486, 23.926], [2.976, 2.219, 20.715], [7.921, 9.238, 22.832], [2.668, 2.238, 22.824], [6.618, 6.18, 16.792], [6.479, 2.237, 24.352], [5.756, 8.065, 18.519], [4.007, 9.291, 16.234], [9.172, 3.055, 18.311], [5.332, 0.486, 23.924], [10.585, 3.986, 23.93], [6.934, 2.176, 18.82], [3.758, 6.546, 17.125], [1.554, 7.486, 22.538], [6.806, 7.488, 22.541], [3.781, 4.042, 20.185], [5.333, 3.986, 23.925], [6.48, 5.736, 24.353], [8.564, 0.443, 18.635], [2.643, 2.094, 17.735], [8.118, 5.697, 20.629], [7.92, 2.238, 22.831], [4.038, 2.235, 24.294], [4.04, 5.738, 24.296], [1.233, 5.735, 24.35], [10.585, 7.486, 23.93], [7.146, 1.832, 16.856], [5.103, 7.79, 16.625], [4.082, 7.482, 22.339], [4.892, 2.554, 19.063], [8.415, 7.595, 18.775], [9.33, 3.985, 22.348], [7.92, 5.737, 22.833], [6.479, 9.239, 24.352], [9.309, 1.637, 16.88], [10.473, 5.4, 19.561], [1.342, 9.416, 17.002], [7.631, 6.192, 14.309], [9.396, 10.12, 16.202], [1.303, 7.479, 15.537], [6.916, 4.156, 18.493], [0.951, 5.596, 17.074], [3.391, 7.429, 19.658], [10.692, 1.505, 13.218], [9.291, 2.407, 15.122], [5.465, 6.787, 13.114], [6.988, 2.274, 14.31], [0.844, 1.519, 17.148], [4.908, 4.27, 16.86], [2.394, 1.25, 12.366], [8.776, 7.402, 11.713], [5.953, 0.268, 19.467], [5.308, 9.262, 12.152], [3.616, 2.206, 16.112], [3.651, 0.321, 14.436]]}, "run_times": ["melt and quench of 2 cells with the learned potential PET-MAD, 64 runs (163 atoms): 2,123 to 6,211 s each on 4 vCPUs (AMD EPYC, Intel Xeon).", "r²SCAN relaxation, 128 runs (163 atoms): 343 to 2,501 s each on 16 vCPUs (AMD EPYC, Intel Xeon).", "HSE06 single point, 4 runs (163 atoms): 776 to 2,224 s each on 16 vCPUs (AMD EPYC, Intel Xeon)."]}